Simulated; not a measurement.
{"formula": "Na4BiH", "space_group": "C2/m", "property": "spin–orbit splittings at the band edges", "method": {"name": "r²SCAN with spin–orbit coupling", "program": "dft", "known_error": "In our tests on 11 semiconductors with no atom heavier than tellurium, r²SCAN's split-off energies were typically 5% under the measured ones (in Carrier and Wei, arXiv:cond-mat/0403409), while its gaps are usually too narrow, and its spin splittings have had only one test against measurement (Sakano et al., arXiv:1205.3005)."}, "notes": ["The bands, and so the gap, were made self-consistent with spin–orbit coupling, with no atom moved.", "The crystal has an inversion, which with time reversal keeps every level twofold, so no band's spins are split.", "Coordinates of k are in the reciprocal axes of the conventional cell.", "The remaining notes are on the crystal's structure and ground state.", "Without spin–orbit coupling, the gap in r²SCAN+rVV10 of a compound of Pb, Bi or Po can be far wider than the real one, as it is in PbTe and Bi₂Te₃.", "With spin–orbit coupling a gap in r²SCAN+rVV10 is usually too narrow, so it needn't be nearer the real one than the gap without."], "caution": "Some of these results are doubtful; see the notes after them.", "values": {"r²SCAN_gap_without_the_coupling_eV": 1.13, "r²SCAN_gap_with_the_coupling_eV": 0.82, "valence_top_at": "zone-boundary point k = (1, 0, 0)", "conduction_bottom_at": "zone-boundary point k = (1, 0, −0.5)", "valence_spin_splitting_meV": 0, "valence_spin_splitting_coefficient_α_eV_Å": 0, "conduction_spin_splitting_meV": 0, "conduction_spin_splitting_coefficient_α_eV_Å": 0}, "structure": {"cell": {"a": 16.248, "b": 6.778, "c": 5.575, "beta": 101.96}, "sites": [["Na", "4g", 0, 0.2461, 0], ["Na", "4i", 0.1895, 0, 0.1596], ["Na", "8j", 0.1433, 0.2469, 0.6659], ["Bi", "4i", 0.3302, 0, 0.7969], ["H", "4i", 0.0694, 0, 0.8183]], "relaxed_in": "r²SCAN+rVV10", "starting_structure": "a calculated one from the Alexandria database"}, "ground_state": {"method": "r²SCAN+rVV10", "program": "dft", "energy_above_hull_meV_per_atom": 64, "magnetic_order": "none"}, "notes_on_the_results": {"notes": ["Without the coupling, the valence edge at Γ has three levels within 583 meV. With it, the second pair of levels there lies 449 meV lower than the first, and the third 950 meV lower. The closest fit to one threefold level has a split-off energy of 607 meV. That doesn't count as a value, since levels so far apart may be unrelated, and fit by chance.", "Without the coupling, the conduction edge isn't a threefold level that lies clear of the other bands, so it gets no split-off energy."]}, "run_times": {"this_property": ["r²SCAN single point, 2 runs (12 atoms): 5 s (32 k-points) and 11 s (147 k-points) on 4 vCPUs (AMD EPYC).", "r²SCAN single point with band energies (12 atoms, 32 k-points, bands at 77 k-points): 3 s on 16 vCPUs (AMD EPYC).", "r²SCAN single point with band energies, 4 runs (12 atoms, 32 k-points): from 6 s (bands at 15 k-points) to 7 s (bands at 25 k-points) on 4 vCPUs (AMD EPYC), summing to 25 s.", "r²SCAN+SOC single point with band energies (12 atoms, 32 k-points, with a search for the band edges over many further k-points): 17 s on 16 vCPUs (Intel Xeon).", "Together these used 8.1 vCPU-minutes."]}}